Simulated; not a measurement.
{"formula": "Y4NiPd", "space_group": "C2/c", "property": "optical response and colour of a metal", "method": {"name": "r²SCAN", "program": "dft", "known_error": "In our tests on 21 metals, its reflectance near 633 nm missed the measured one by 4 percentage points in the median, but by 19 to 28 in copper, TiN and AuAl₂, and in an earlier test by 38 in VN."}, "notes": ["The spectrum is that of independent particles, without local fields or spin–orbit coupling. The free electrons' damping isn't calculated, but taken as 0.1 eV. The transitions between bands are smeared by 0.1 eV, and their lifetimes, which would smooth peaks and dips, are left out.", "A reflectance is a flat surface's at normal incidence, and the colour is that of its mirror reflection in daylight. They and ε are means over polarisations. The film is free-standing and has that mean ε, and the sunlight is AM1.5G. The sphere is far smaller than the wavelength, and a value for a range is a mean over photon energy.", "The lowest plasmon is taken as the first energy at which ε₁ rises through zero with an ε₂ under 2, or under 5 if that zero is sharp. The strongest peak of energy loss can lie far higher. Over 8 eV ε₁ often grazes zero, so the plasmon can be many eV wide, and another zero could have counted. Its energy hasn't been tested against measurement."], "values": {"unscreened_plasma_energy_of_free_electrons_eV": 2.19, "least_unscreened_plasma_energy_over_polarisations_eV": 1.88, "polarisation_of_plasmon_and_onset": "in the direction in which the crystal conducts best", "lowest_plasmon_eV": 11.76, "interband_onset_eV": null, "reflectance_percent": {"450 nm": 45, "550 nm": 47, "633 nm": 51, "650 nm": 52}, "permittivity_at_633_nm": {"ε1": -2.6, "ε2": 13}, "interband_ε2": {"0.5 eV": 79, "0.75 eV": 48, "1 eV": 35, "1.25 eV": 23, "1.5 eV": 17, "2 eV": 13, "3 eV": 10, "5 eV": 5.8}, "plasmonic_quality_−ε1/ε2_at_633_nm": 0.2, "colour_CIELAB": {"L*": 75, "a*": 2, "b*": 2, "C*": 3}, "sunlight_absorbed_by_an_opaque_piece_percent": 43, "daylight_through_a_10_nm_film_percent": 35, "width_of_hyperbolic_range_eV": 0.0, "absorption_of_a_small_sphere_in_water_um2_per_um3": {"400 to 700 nm": 22, "700 to 1350 nm": 6.8}, "mean_interband_ε2_from_800_to_2500_nm": 37}, "structure": {"cell": {"a": 8.877, "b": 13.378, "c": 6.302, "beta": 124.93}, "sites": [["Y", "8f", 0.1288, 0.1806, 0.1043], ["Y", "8f", 0.21, 0.4388, 0.2802], ["Ni", "4e", 0, 0.9983, 0.25], ["Pd", "4e", 0, 0.6354, 0.25]], "relaxed_in": "r²SCAN", "starting_structure": "a calculated one from the Alexandria database"}, "ground_state": {"method": "r²SCAN", "program": "dft", "energy_above_hull_meV_per_atom": 75, "magnetic_order": "none"}, "notes_on_the_results": {"notes": ["The free electrons' plasma energy is 2.19 eV (2.5 along a, 2.2 perpendicular to the ab plane and 1.9 along b). The plasmon is given for light polarised in the direction in which the crystal conducts best. With the transitions between bands, the lowest plasmon lies at 11.76 eV, where that polarisation's ε₁ rises through zero and ε₂, with the free electrons' part, is 0.70.", "For light polarised in the direction in which the crystal conducts best, the ε₂ of the transitions between bands is already over 1 at 0.3 eV, the lowest energy that is looked at, so no onset is given. A clear window, in which it stays under 1 just above the plasmon, is looked for only where the plasmon lies under 5 eV.", "At 633 nm, depending on the polarisation, the reflectance runs from 47 to 55%, a contrast of 9 points by the unrounded values.", "The absorption of a small sphere of it in water has no strong, clear peak between 0.5 and 5 eV, but rises to 86 μm² per μm³ by 5 eV. The sphere's plasmon needs ε₁ near −3.5 and a small ε₂.", "From 2.06 eV to 3.19 eV, ε₁ is negative for one polarisation and positive for another, and that is the widest of several such stretches. But to count as hyperbolic it has to be larger in size than ε₂ in both, and no such range is 0.05 eV wide. Within that stretch it comes nearest at 2.76 eV, where ε is −1.7 + 9.8i at 12° from c and 1.4 + 11i at 47° from a."]}, "run_times": {"this_property": ["r²SCAN single point with independent-particle optics (12 atoms, 224 k-points, 227 bands, k·p interpolation between the k-points): 90 s on 16 vCPUs (Intel Xeon)."]}}